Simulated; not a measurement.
{"formula": "Y2Rh4Ga3Ge", "space_group": "P-4m2", "property": "plasma frequency and Fermi velocity", "method": {"name": "r²SCAN", "program": "The DFT code and BoltzTraP2 26.3.1", "known_error": "In our tests on 28 metals, its plasma frequencies missed the measured ones by 13% in the median and were mostly too high, most of all in the magnets Fe and FeSn, at 1.7 and 2.6 times the measured."}, "notes": ["BoltzTraP2 interpolated the bands from 288 irreducible k-points. The sums over the Fermi surface are at 300 K, without spin–orbit coupling. The plasma frequency is Drude's, unscreened. All electrons are taken to have one mean free path λ, which isn't calculated. Correlations that make electrons heavier are left out."], "values": {"plasma_frequency_eV": 3.89, "rms_fermi_velocity_1e5_m_per_s": 4.47, "resistivity_times_mean_free_path_1e-16_ohm_m2": 16.0, "lowest_plasma_frequency_eV": 2.89, "highest_plasma_frequency_eV": 4.3, "resistivity_times_mean_free_path_along_best_axis_1e-16_ohm_m2": 13.0, "resistivity_times_mean_free_path_along_worst_axis_1e-16_ohm_m2": 29.6}, "structure": {"cell": {"a": 4.283, "c": 9.662}, "sites": [["Y", "2g", 0, 0.5, 0.2397], ["Rh", "1a", 0, 0, 0], ["Rh", "1b", 0.5, 0.5, 0], ["Rh", "2g", 0, 0.5, 0.6239], ["Ga", "1c", 0.5, 0.5, 0.5], ["Ga", "2g", 0, 0.5, 0.8738], ["Ge", "1d", 0, 0, 0.5]], "relaxed_in": "r²SCAN", "starting_structure": "a calculated one from the Alexandria database"}, "ground_state": {"method": "r²SCAN", "program": "dft", "energy_above_hull_meV_per_atom": 45, "magnetic_order": "none"}, "notes_on_the_results": {"notes": ["The plasma frequency is 4.30 eV in the ab plane and 2.89 along c, with a root mean square of 3.89. On their own k-mesh, these sums have 0.51 states per eV and atom at the Fermi level.", "The resistivity times λ is 13.0 × 10⁻¹⁶ Ω m² in the ab plane and 29.6 along c, with a harmonic mean of 16.0."]}, "run_times": {"this_property": ["r²SCAN single point with band energies (10 atoms, 256 k-points, bands at 56 k-points): 37 s on 4 vCPUs (Intel Xeon).", "r²SCAN single point with band energies, 4 runs (10 atoms, 256 k-points): from 12 s (bands at 126 k-points) to 28 s (bands at 320 k-points) on 16 vCPUs (Intel Xeon), summing to 87 s.", "BoltzTraP2, band interpolation and Boltzmann transport, 3 runs (10 atoms, 10 bands): from 4 s (56 irreducible k-points) to 6 s (288 irreducible k-points) on 4 vCPUs (AMD EPYC), summing to 14 s.", "Together these used 27 vCPU-minutes."]}}